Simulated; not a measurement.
{"formula": "MgTa2O6", "space_group": "P4_2/mnm", "property": "vacancy", "of": {"defect": "O vacancy", "site": ["O", "8j", 0.2977, 0.2977, 0.3244], "charge": 0}, "method": {"name": "r²SCAN supercell, relaxed in a fixed cell", "program": "dft", "known_error": "In 25 pure metals the vacancy's energy was 0.3 eV from the measured one on average and up to 1.1 eV off, and O's in twelve oxides 0.8 eV and up to 1.9; no alloy or metallic compound was checked, and of magnetic compounds only two oxides, whose O vacancies were 0.3 and 0.9 eV too high."}, "notes": ["It is in a supercell of 90 atoms that repeats every 10.3 Å.", "In the compound the chemical potential of O is at most its element's, and wherever it is lower, the vacancy costs less by as much.", "Only the neutral defect was calculated, though in a crystal with a gap a charged one may cost less.", "An element's sites are numbered in the order in which the structure lists them.", "The values leave out spin–orbit coupling.", "The remaining notes are on the crystal's structure and ground state.", "A real form can lie above another if it is made at high pressure or temperature. DFT can also misrank two forms, as r²SCAN puts rutile above anatase, and hcp Co above bcc.", "In a wide-gap oxide of Ti, V, Nb, Ta, Mo or W, the gap in r²SCAN is typically 0 to 15% below the measured edge of absorption, by our tests."], "values": {"formation_energy_with_its_atom_put_in_its_element_eV": 6.93, "the_same_with_no_atom_moved_eV": 7.11, "element_as": "O₂ molecules", "change_of_net_moment_muB": 0.0}, "structure": {"cell": {"a": 4.724, "c": 9.191}, "sites": [["Mg", "2a", 0, 0, 0], ["Ta", "4e", 0, 0, 0.3322], ["O", "4f", 0.3106, 0.3106, 0], ["O", "8j", 0.2977, 0.2977, 0.3244]], "relaxed_in": "r²SCAN", "starting_structure": "a measured one from the Crystallography Open Database"}, "ground_state": {"method": "r²SCAN", "program": "dft", "energy_above_hull_meV_per_atom": 6, "magnetic_order": "none"}, "notes_on_the_results": {"notes": ["Of the sites that DFT relaxed, the cheapest is O2.", "Relaxing moves the nearest atoms: 2 Ta by between 0.21 Å inwards and 0.03 Å outwards; 1 Mg by 0.04 Å outwards.", "The crystal's gap in r²SCAN is 3.40 eV, and the vacancy leaves 2.0 electrons in it, about 2.3 eV above the valence band.", "A learned potential (PET-OMat) gave DFT its first guesses, and found no other low minimum by pushing the atoms around this vacancy. Also relaxed: O1 from the undistorted crystal, at the same energy (its largest move is Mg's 0.07 Å and its highest filled level lies about 2.4 eV above the valence band); O1 from its first guess, 0.54 eV higher (its largest move is O's 0.44 Å and its highest filled level lies about 3.4 eV above the valence band).", "The remaining notes are on the crystal's structure and ground state.", "The crystal lies 6 meV per atom above another structure of this formula, one built by analogy with a form of CdTa₂O₆, in space group Pbcn."]}, "run_times": {"this_property": ["The learned potential PET-OMat, relaxations of a supercell with a vacancy (89 atoms, 2 defect positions): 60 s on 16 vCPUs (Intel Xeon).", "r²SCAN relaxation in a fixed cell, 4 runs (8 k-points): from 45 s (89 atoms, 6 steps) to 2.0 min (89 atoms, 15 steps) on 16 vCPUs (AMD EPYC), summing to 4.6 min.", "r²SCAN single point, 10 runs (89 atoms): from 22 s (8 k-points) to 87 s (8 k-points, spin-polarised) on 16 vCPUs (AMD EPYC), summing to 8.6 min.", "r²SCAN single point, 2 runs (18 atoms): 11 s (40 k-points) and 22 s (90 k-points) on 4 vCPUs (Intel Xeon).", "Together these used 3.8 vCPU-hours.", "Its runs, timed or not, include those on the perfect crystal, but not any shared ones behind its element's energy."]}}